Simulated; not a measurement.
{"material": "HfC on β-Ga₂O₃(100)", "family": "contacts to zinc oxide and gallium oxide", "design": {"semiconductor": "beta-Ga2O3", "face": "(100)", "contact": "HfC"}, "name": "HfC on β-Ga₂O₃(100)", "semiconductor": "beta-Ga2O3", "semiconductor_face": "(100)", "contact": "HfC", "contact_structure": "rock salt", "contact_space_group": "Fm-3m", "spin": "none, so any magnetic order is left out", "terminating_element": null, "segregated_element": null, "method": "Periodic cells of alternating semiconductor and contact, each with two interfaces and its own orientation of the contact, which takes the strain. The learned potential PET-MAD chose each cell's endings and arrangement. The DFT code then relaxed all but the semiconductor's middle in r²SCAN (PAW, 480 eV). A barrier joins r²SCAN's Fermi level to the bulk's HSE06 band edges through the electrostatic potential in that middle. It and the interface energy are means of the cell's two interfaces. The interface energy is against the bulk semiconductor and the strained contact, whose strain energy is the learned potential's, at the chemical potentials given, which are in the middle of any range that is left free, and against the pure element for any added atoms. That with no reservoir has each cell at the potentials that favour it least, of those that the two crystals allow. A relaxation has settled once its forces are under 0.12 eV/Å and the next step promises under 0.03 eV, or once they are under 0.35 eV/Å and two steps have gained under 0.03 eV.", "check_against_measurements": {"summary": "This method failed its comparison with measurements on such contacts. Against published electron barriers of 28 contacts on ZnO and β-Ga₂O₃, it was 0.57 eV off (root mean square), and 0.28 eV too low on average. The difference between two contacts was 0.75 eV off, which is worse than the 0.25 eV of predicting none, as it makes barriers vary with the metal far more than measured ones do. Compounds and interface energies are unchecked. That comparison came before the search was made to favour stoichiometric faces, and a rerun of most of its cases was still worse than predicting none. The calculated gaps of ZnO and β-Ga₂O₃ are only 2.50 and 4.19 eV, against a measured 3.35 (as quoted in Allen's thesis, University of Canterbury, 2008) and 4.88 (as quoted by Mock et al., Physical Review B 96, 245205, 2017), so hole barriers are probably too low. So these values are this method's, and aren't known to be a real contact's.", "properties": {}}, "notes": ["every interface is clean and at 0 K; the search lets the outer 3 to 4 Å of each crystal mix, which for a reactive metal can take up most or all of the contact, as that may be only 11 Å thick", "the search is short and can miss the lowest arrangement, and the barriers have no image lowering or band bending", "the k-mesh is shifted to leave out the zone's centre, so states at a band's very edge aren't sampled; a negative barrier means that the Fermi level lies in the band, and its size is rough", "in choosing the cells, any more or less O than a stoichiometric face has was priced at whichever end of the semiconductor's range of chemical potentials favours it least"], "caution": "Some of these results are doubtful; see the notes after them.", "electron_barrier_eV": -0.03, "hole_barrier_eV": 4.21, "hse06_band_gap_eV": 4.19, "interface_energy_J_per_m2": -1.49, "interface_energy_with_no_reservoir_J_per_m2": 0.86, "values_are": "means over the cells", "cells_without_a_result": 0, "barrier_standard_error_eV": 0.27, "barrier_standard_error_is": "from the 0.27 eV by which such a contact's cells usually scatter", "chemical_potentials_against_the_elements_eV": {"Ga": -2.61, "O": -1.74, "Hf": -1.14, "C": -1.14}, "cells": [{"contact_face": "(111)", "contact_strains_percent": [6.9, 1.1], "area_angstrom2": 70.6, "formula": "C34Ga70Hf43O111", "electron_barrier_eV": -0.03, "hole_barrier_eV": 4.21, "interface_energy_J_per_m2": -1.49, "rough_electron_barriers_at_the_semiconductors_upper_and_lower_faces_from_the_field_in_its_middle_eV": [0.06, -0.11], "depth_of_the_deepest_atom_whose_bonding_differs_from_the_bulks_angstrom": 4.0, "k_mesh": [4, 2, 1], "largest_force_eV_per_angstrom": 0.115, "relaxation_settled": true, "thickest_mixed_layer_angstrom": 1.5, "contact_atoms": 77, "contact_atoms_over_3.6_angstrom_from_the_semiconductors": 42, "structure_from_the_learned_potential": {"lattice_angstrom": [[-6.077, 0.0, 0.0], [-3.038, -11.616, 0.0], [-0.255, 0.933, 43.718]], "species": ["Hf", "Hf", "Hf", "Hf", "Hf", "Hf", "Hf", "C", "C", "C", "C", "C", "C", "C", "Hf", "Hf", "Hf", "Hf", "Hf", "Hf", "Hf", "O", "O", "O", "O", "O", "O", "O", "Ga", "Hf", "Ga", "Ga", "O", "O", "O", "O", "O", "O", "O", "Ga", "O", "Ga", "Ga", "Ga", "Ga", "Ga", "Ga", "Ga", "O", "O", "O", "O", "O", "O", "O", "O", "Ga", "Ga", "Ga", "Ga", "Ga", "Ga", "O", "Ga", "Ga", "O", "O", "O", "O", "O", "O", "O", "O", "O", "O", "O", "O", "O", "O", "O", "Ga", "Ga", "Ga", "Ga", "Ga", "Ga", "Ga", "Ga", "O", "O", "O", "O", "O", "O", "O", "O", "Ga", "Ga", "Ga", "Ga", "Ga", "Ga", "Ga", "Ga", "O", "O", "O", "O", "O", "O", "O", "O", "O", "O", "O", "O", "O", "O", "O", "O", "Ga", "Ga", "Ga", "Ga", "Ga", "Ga", "Ga", "Ga", "O", "O", "O", "O", "O", "O", "O", "O", "Ga", "Ga", "Ga", "Ga", "Ga", "Ga", "Ga", "Ga", "O", "O", "O", "O", "O", "O", "O", "O", "O", "O", "O", "O", "O", "O", "O", "O", "Ga", "Ga", "Ga", "Ga", "Ga", "Ga", "Ga", "Ga", "O", "O", "O", "O", "O", "O", "O", "O", "Ga", "Ga", "Ga", "Ga", "Ga", "Ga", "Ga", "O", "O", "O", "O", "O", "Ga", "O", "O", "O", "Ga", "O", "Ga", "Ga", "O", "O", "O", "O", "O", "O", "Hf", "Hf", "Hf", "Hf", "Hf", "Hf", "Hf", "C", "O", "C", "C", "C", "C", "C", "Hf", "Hf", "Hf", "Hf", "Hf", "Hf", "Hf", "C", "C", "C", "C", "C", "C", "C", "Hf", "Hf", "Hf", "Hf", "Hf", "Hf", "Hf", "C", "C", "C", "C", "C", "C", "C", "Hf", "Hf", "Hf", "Hf", "Hf", "Hf", "Hf", "C", "C", "C", "C", "C", "C", "C"], "cartesian_positions_angstrom": [[-3.154, -1.459, -18.089], [-3.143, -8.081, -18.089], [-3.145, -4.774, -18.072], [-6.189, -9.727, -18.079], [-3.122, -11.398, -18.043], [-6.172, -6.439, -18.038], [-6.174, -3.104, -18.033], [-7.142, -11.398, -16.691], [-4.1, -3.11, -16.677], [-4.144, -6.455, -16.635], [-7.151, -8.087, -16.626], [-4.12, -9.76, -16.606], [-7.173, -4.726, -16.553], [-1.063, -1.465, -16.513], [-5.272, -11.4, -15.558], [-2.208, -3.14, -15.493], [-5.102, -4.747, -15.471], [-2.148, -6.489, -15.445], [-8.2, -9.682, -15.442], [-5.089, -1.419, -15.424], [-5.049, -8.115, -15.412], [-3.124, -8.1, -14.411], [-3.222, -4.904, -14.308], [-6.224, -6.492, -14.265], [-6.229, -9.876, -14.211], [-5.195, -3.095, -14.144], [-3.184, -1.066, -14.137], [-8.589, -11.351, -14.083], [-6.762, -3.046, -13.109], [-6.98, -11.283, -12.82], [-3.37, -4.543, -12.479], [-6.493, -6.345, -12.461], [-4.96, -5.484, -11.812], [-2.038, -5.735, -11.818], [-6.892, -7.93, -11.506], [-5.354, -10.609, -11.46], [-8.153, -10.26, -11.328], [-4.381, -1.102, -11.312], [-4.113, -7.825, -11.02], [-3.348, -2.643, -10.887], [-1.719, -1.678, -10.898], [-2.449, -8.527, -10.818], [-5.549, -8.936, -10.784], [-6.467, -3.077, -10.719], [-4.511, -6.14, -10.103], [-1.812, -0.105, -10.014], [-1.508, -5.092, -9.98], [-7.878, -11.525, -9.946], [-6.049, -5.955, -9.121], [-3.011, -5.812, -9.112], [-3.338, -11.444, -9.01], [-6.337, -11.486, -8.954], [-2.669, -8.758, -8.952], [-5.777, -8.83, -8.942], [-3.209, -2.821, -8.95], [-6.101, -2.66, -8.886], [-1.627, -2.857, -7.92], [-4.229, -8.738, -7.871], [-7.282, -8.692, -7.809], [-4.642, -2.865, -7.789], [-5.986, -5.883, -7.11], [-2.955, -5.868, -7.095], [-4.425, -7.102, -7.095], [-0.12, -0.085, -7.005], [-3.15, -0.059, -7.005], [-1.655, -1.258, -7.032], [-7.476, -7.078, -7.014], [-1.517, -4.463, -7.007], [-4.674, -1.243, -6.954], [-4.559, -4.488, -6.936], [-4.525, -10.26, -6.883], [-7.584, -10.252, -6.876], [-3.064, -11.464, -5.064], [-6.085, -11.46, -5.064], [-6.05, -5.66, -5.112], [-3.005, -5.658, -5.11], [-3.038, -8.846, -4.931], [-6.076, -8.846, -4.931], [-6.076, -3.038, -4.931], [-3.038, -3.038, -4.931], [-7.596, -10.055, -4.864], [-4.557, -10.055, -4.864], [-4.557, -4.247, -4.864], [-1.519, -4.247, -4.864], [-6.076, -1.428, -4.054], [-3.038, -1.428, -4.054], [-6.076, -7.236, -4.054], [-3.038, -7.236, -4.054], [-4.557, -1.385, -3.02], [-1.519, -1.385, -3.02], [-4.557, -7.193, -3.02], [-7.596, -7.193, -3.02], [-7.596, -10.19, -2.931], [-4.557, -10.19, -2.931], [-4.557, -4.382, -2.931], [-1.519, -4.382, -2.931], [-6.076, -10.147, -1.897], [-3.038, -10.147, -1.897], [-3.038, -4.339, -1.897], [-6.076, -4.339, -1.897], [-4.557, -1.52, -1.087], [-1.519, -1.52, -1.087], [-4.557, -7.328, -1.087], [-7.596, -7.328, -1.087], [-3.038, -2.729, -1.02], [-6.076, -2.729, -1.02], [-3.038, -8.537, -1.02], [-6.076, -8.537, -1.02], [-3.038, -0.118, -0.913], [-6.076, -0.118, -0.913], [-3.038, -5.926, -0.913], [-6.076, -5.926, -0.913], [-4.557, -1.303, 0.913], [-1.519, -1.303, 0.913], [-4.557, -7.111, 0.913], [-7.596, -7.111, 0.913], [-7.596, -10.308, 1.02], [-4.557, -10.308, 1.02], [-4.557, -4.5, 1.02], [-1.519, -4.5, 1.02], [-6.076, -11.517, 1.087], [-3.038, -11.517, 1.087], [-3.038, -5.709, 1.087], [-6.076, -5.709, 1.087], [-4.557, -2.89, 1.897], [-1.519, -2.89, 1.897], [-4.557, -8.698, 1.897], [-7.596, -8.698, 1.897], [-3.038, -2.847, 2.931], [-6.076, -2.847, 2.931], [-3.038, -8.655, 2.931], [-6.076, -8.655, 2.931], [-3.038, -0.036, 3.02], [-6.076, -0.036, 3.02], [-3.038, -5.844, 3.02], [-6.076, -5.844, 3.02], [-4.557, -11.61, 4.054], [-7.596, -11.61, 4.054], [-1.519, -5.802, 4.054], [-4.557, -5.802, 4.054], [-3.038, -2.982, 4.864], [-6.076, -2.982, 4.864], [-3.038, -8.79, 4.864], [-6.076, -8.79, 4.864], [-1.519, -4.192, 4.931], [-4.557, -4.192, 4.931], [-7.596, -10.0, 4.931], [-4.557, -10.0, 4.931], [-1.52, -1.564, 5.081], [-4.562, -1.569, 5.077], [-7.595, -7.384, 5.075], [-4.552, -7.386, 5.084], [-3.04, -2.755, 6.887], [-6.082, -2.752, 6.896], [-6.087, -8.586, 6.922], [-3.019, -8.579, 6.929], [-6.072, -5.994, 7.003], [-3.026, -6.001, 7.039], [-3.062, -0.15, 7.043], [-6.074, -0.17, 7.086], [-1.538, -1.348, 7.042], [-4.559, -1.372, 7.048], [-4.555, -7.197, 7.053], [-7.582, -7.198, 7.051], [-6.076, -4.361, 7.785], [-3.025, -4.352, 7.797], [-2.998, -10.153, 7.89], [-6.123, -10.158, 7.898], [-4.557, -4.315, 8.836], [-1.507, -4.324, 8.859], [-4.558, -10.104, 8.885], [-1.574, -1.513, 9.022], [-7.601, -10.127, 9.042], [-4.561, -7.287, 9.04], [-4.55, -1.512, 9.051], [-7.551, -7.312, 9.068], [-6.112, -1.446, 9.964], [-3.024, -7.268, 10.02], [-6.049, -7.226, 10.108], [-3.052, -1.512, 10.119], [-4.504, -4.426, 10.696], [-4.568, -10.254, 10.727], [-1.545, -4.407, 10.736], [-3.028, -5.674, 10.992], [-6.048, -5.565, 10.994], [-6.039, -11.479, 11.007], [-3.105, -11.513, 11.018], [-3.054, -3.153, 11.033], [-7.617, -10.354, 11.008], [-6.12, -3.021, 11.086], [-3.104, -8.853, 11.078], [-5.939, -8.822, 11.156], [-5.535, -2.217, 12.83], [-7.616, -9.956, 12.913], [-3.028, -8.416, 12.987], [-6.133, -8.707, 13.101], [-7.531, -7.36, 13.207], [-1.056, -2.208, 13.966], [-6.454, -5.25, 14.273], [-3.561, -10.655, 14.28], [-3.391, -0.539, 14.313], [-3.367, -3.999, 14.378], [-7.643, -10.614, 15.051], [-1.488, -3.732, 15.194], [-4.71, -5.303, 15.208], [-1.53, -0.505, 15.22], [-7.354, -7.066, 15.232], [-4.425, -8.935, 15.306], [-4.262, -2.144, 15.323], [-2.394, -8.76, 16.322], [-2.263, -5.572, 16.387], [-5.428, -7.13, 16.382], [-5.459, -0.566, 16.438], [-5.484, -10.473, 16.495], [-5.456, -3.804, 16.5], [-2.449, -2.212, 16.565], [-6.474, -8.835, 17.799], [-6.451, -2.166, 17.857], [-3.434, -7.214, 17.844], [-3.392, -10.512, 17.879], [-3.396, -0.468, 17.904], [-6.361, -5.49, 17.947], [-3.448, -3.743, 17.993], [-7.478, -10.462, 19.106], [-4.402, -8.797, 19.084], [-7.475, -7.14, 19.065], [-4.416, -2.182, 19.152], [-1.378, -0.503, 19.131], [-4.42, -5.502, 19.089], [-1.398, -3.852, 19.106], [-2.362, -2.158, 20.506], [-5.425, -0.51, 20.479], [-5.408, -10.459, 20.473], [-2.386, -5.5, 20.463], [-5.443, -3.827, 20.512], [-2.372, -8.805, 20.456], [-5.413, -7.172, 20.475], [-3.394, -0.509, 21.769], [-3.394, -10.464, 21.763], [-6.435, -8.809, 21.75], [-3.401, -3.836, 21.771], [-6.436, -2.177, 21.772], [-3.4, -7.151, 21.753], [-6.434, -5.5, 21.761], [-1.372, -3.838, 23.088], [-4.409, -2.176, 23.07], [-1.362, -0.507, 23.086], [-7.445, -7.146, 23.06], [-4.412, -5.49, 23.065], [-7.444, -10.468, 23.06], [-4.398, -8.817, 23.069], [-2.366, -2.178, 24.418], [-5.414, -0.515, 24.419], [-5.403, -10.47, 24.412], [-2.371, -5.497, 24.414], [-5.417, -3.834, 24.422], [-2.377, -8.813, 24.407], [-5.411, -7.148, 24.41]]}, "structure_relaxed_in_r2scan": {"lattice_angstrom": [[-6.077, 0.0, 0.0], [-3.038, -11.616, 0.0], [-0.259, 0.949, 43.691]], "species": ["Hf", "Hf", "Hf", "Hf", "Hf", "Hf", "Hf", "C", "C", "C", "C", "C", "C", "C", "Hf", "Hf", "Hf", "Hf", "Hf", "Hf", "Hf", "O", "O", "O", "O", "O", "O", "O", "Ga", "Hf", "Ga", "Ga", "O", "O", "O", "O", "O", "O", "O", "Ga", "O", "Ga", "Ga", "Ga", "Ga", "Ga", "Ga", "Ga", "O", "O", "O", "O", "O", "O", "O", "O", "Ga", "Ga", "Ga", "Ga", "Ga", "Ga", "O", "Ga", "Ga", "O", "O", "O", "O", "O", "O", "O", "O", "O", "O", "O", "O", "O", "O", "O", "Ga", "Ga", "Ga", "Ga", "Ga", "Ga", "Ga", "Ga", "O", "O", "O", "O", "O", "O", "O", "O", "Ga", "Ga", "Ga", "Ga", "Ga", "Ga", "Ga", "Ga", "O", "O", "O", "O", "O", "O", "O", "O", "O", "O", "O", "O", "O", "O", "O", "O", "Ga", "Ga", "Ga", "Ga", "Ga", "Ga", "Ga", "Ga", "O", "O", "O", "O", "O", "O", "O", "O", "Ga", "Ga", "Ga", "Ga", "Ga", "Ga", "Ga", "Ga", "O", "O", "O", "O", "O", "O", "O", "O", "O", "O", "O", "O", "O", "O", "O", "O", "Ga", "Ga", "Ga", "Ga", "Ga", "Ga", "Ga", "Ga", "O", "O", "O", "O", "O", "O", "O", "O", "Ga", "Ga", "Ga", "Ga", "Ga", "Ga", "Ga", "O", "O", "O", "O", "O", "Ga", "O", "O", "O", "Ga", "O", "Ga", "Ga", "O", "O", "O", "O", "O", "O", "Hf", "Hf", "Hf", "Hf", "Hf", "Hf", "Hf", "C", "O", "C", "C", "C", "C", "C", "Hf", "Hf", "Hf", "Hf", "Hf", "Hf", "Hf", "C", "C", "C", "C", "C", "C", "C", "Hf", "Hf", "Hf", "Hf", "Hf", "Hf", "Hf", "C", "C", "C", "C", "C", "C", "C", "Hf", "Hf", "Hf", "Hf", "Hf", "Hf", "Hf", "C", "C", "C", "C", "C", "C", "C"], "cartesian_positions_angstrom": [[-3.139, -1.461, -18.077], [-3.122, -8.095, -18.076], [-3.13, -4.778, -18.067], [-6.164, -9.749, -18.063], [-3.106, -11.412, -18.04], [-6.151, -6.452, -18.028], [-6.158, -3.116, -18.026], [-7.118, -11.415, -16.647], [-4.085, -3.118, -16.638], [-4.125, -6.455, -16.599], [-7.13, -8.098, -16.59], [-4.108, -9.762, -16.582], [-7.15, -4.744, -16.532], [-1.042, -1.473, -16.496], [-5.229, -11.412, -15.537], [-2.165, -3.153, -15.485], [-5.072, -4.758, -15.459], [-2.146, -6.506, -15.441], [-8.203, -9.692, -15.449], [-5.052, -1.434, -15.417], [-5.041, -8.13, -15.401], [-3.104, -8.107, -14.396], [-3.191, -4.911, -14.291], [-6.199, -6.484, -14.228], [-6.187, -9.856, -14.175], [-5.14, -3.121, -14.042], [-3.172, -1.057, -14.106], [-8.608, -11.347, -14.046], [-6.732, -3.004, -13.094], [-6.98, -11.257, -12.861], [-3.396, -4.511, -12.478], [-6.511, -6.321, -12.449], [-4.977, -5.477, -11.774], [-2.055, -5.726, -11.796], [-6.877, -7.881, -11.44], [-5.33, -10.601, -11.429], [-8.128, -10.208, -11.306], [-4.356, -1.042, -11.308], [-4.122, -7.814, -10.973], [-3.394, -2.633, -10.929], [-1.738, -1.701, -10.849], [-2.448, -8.491, -10.809], [-5.554, -8.939, -10.768], [-6.413, -3.054, -10.694], [-4.528, -6.143, -10.082], [-1.817, -0.118, -10.014], [-1.539, -5.053, -9.965], [-7.868, -11.485, -9.958], [-6.047, -5.933, -9.077], [-3.028, -5.828, -9.076], [-3.328, -11.473, -8.997], [-6.337, -11.501, -8.93], [-2.678, -8.745, -8.926], [-5.78, -8.818, -8.908], [-3.239, -2.837, -8.934], [-6.116, -2.672, -8.811], [-1.658, -2.862, -7.934], [-4.235, -8.729, -7.856], [-7.288, -8.685, -7.8], [-4.647, -2.858, -7.763], [-5.989, -5.885, -7.109], [-2.959, -5.874, -7.089], [-4.434, -7.106, -7.03], [-0.13, -0.098, -7.016], [-3.154, -0.06, -7.006], [-1.668, -1.271, -6.994], [-7.483, -7.077, -6.972], [-1.536, -4.458, -6.954], [-4.676, -1.243, -6.895], [-4.563, -4.486, -6.887], [-4.519, -10.262, -6.857], [-7.578, -10.249, -6.846], [-3.068, -11.459, -5.036], [-6.086, -11.452, -5.032], [-6.056, -5.652, -5.072], [-3.01, -5.651, -5.068], [-3.038, -8.846, -4.931], [-6.076, -8.846, -4.931], [-6.076, -3.038, -4.931], [-3.038, -3.038, -4.931], [-7.596, -10.055, -4.864], [-4.557, -10.055, -4.864], [-4.557, -4.247, -4.864], [-1.519, -4.247, -4.864], [-6.076, -1.428, -4.054], [-3.038, -1.428, -4.054], [-6.076, -7.236, -4.054], [-3.038, -7.236, -4.054], [-4.557, -1.385, -3.02], [-1.519, -1.385, -3.02], [-4.557, -7.193, -3.02], [-7.596, -7.193, -3.02], [-7.596, -10.19, -2.931], [-4.557, -10.19, -2.931], [-4.557, -4.382, -2.931], [-1.519, -4.382, -2.931], [-6.076, -10.147, -1.897], [-3.038, -10.147, -1.897], [-3.038, -4.339, -1.897], [-6.076, -4.339, -1.897], [-4.557, -1.52, -1.087], [-1.519, -1.52, -1.087], [-4.557, -7.328, -1.087], [-7.596, -7.328, -1.087], [-3.038, -2.729, -1.02], [-6.076, -2.729, -1.02], [-3.038, -8.537, -1.02], [-6.076, -8.537, -1.02], [-3.038, -0.118, -0.913], [-6.076, -0.118, -0.913], [-3.038, -5.926, -0.913], [-6.076, -5.926, -0.913], [-4.557, -1.303, 0.913], [-1.519, -1.303, 0.913], [-4.557, -7.111, 0.913], [-7.596, -7.111, 0.913], [-7.596, -10.308, 1.02], [-4.557, -10.308, 1.02], [-4.557, -4.5, 1.02], [-1.519, -4.5, 1.02], [-6.076, -11.517, 1.087], [-3.038, -11.517, 1.087], [-3.038, -5.709, 1.087], [-6.076, -5.709, 1.087], [-4.557, -2.89, 1.897], [-1.519, -2.89, 1.897], [-4.557, -8.698, 1.897], [-7.596, -8.698, 1.897], [-3.038, -2.847, 2.931], [-6.076, -2.847, 2.931], [-3.038, -8.655, 2.931], [-6.076, -8.655, 2.931], [-3.038, -0.036, 3.02], [-6.076, -0.036, 3.02], [-3.038, -5.844, 3.02], [-6.076, -5.844, 3.02], [-4.557, -11.61, 4.054], [-7.596, -11.61, 4.054], [-1.519, -5.802, 4.054], [-4.557, -5.802, 4.054], [-3.038, -2.982, 4.864], [-6.076, -2.982, 4.864], [-3.038, -8.79, 4.864], [-6.076, -8.79, 4.864], [-1.519, -4.192, 4.931], [-4.557, -4.192, 4.931], [-7.596, -10.0, 4.931], [-4.557, -10.0, 4.931], [-1.522, -1.573, 5.048], [-4.562, -1.578, 5.043], [-7.595, -7.393, 5.04], [-4.553, -7.394, 5.048], [-3.042, -2.756, 6.857], [-6.084, -2.756, 6.863], [-6.087, -8.587, 6.888], [-3.023, -8.581, 6.892], [-6.071, -5.99, 6.953], [-3.028, -5.992, 6.981], [-3.062, -0.145, 6.992], [-6.077, -0.158, 7.019], [-1.538, -1.346, 7.042], [-4.562, -1.367, 7.046], [-4.554, -7.194, 7.053], [-7.584, -7.195, 7.053], [-6.08, -4.368, 7.782], [-3.03, -4.357, 7.792], [-3.003, -10.158, 7.882], [-6.126, -10.163, 7.89], [-4.561, -4.323, 8.815], [-1.511, -4.334, 8.834], [-4.562, -10.11, 8.86], [-1.57, -1.502, 8.988], [-7.606, -10.129, 9.008], [-4.556, -7.294, 9.007], [-4.563, -1.504, 9.008], [-7.558, -7.31, 9.032], [-6.114, -1.456, 9.97], [-3.024, -7.274, 10.024], [-6.05, -7.242, 10.096], [-3.061, -1.509, 10.098], [-4.515, -4.419, 10.696], [-4.574, -10.241, 10.719], [-1.547, -4.41, 10.734], [-3.035, -5.67, 10.959], [-6.049, -5.576, 10.942], [-6.047, -11.471, 10.956], [-3.118, -11.494, 10.974], [-3.055, -3.154, 10.969], [-7.62, -10.35, 11.027], [-6.141, -3.034, 11.066], [-3.095, -8.847, 11.074], [-5.943, -8.836, 11.126], [-5.58, -2.128, 12.814], [-7.617, -9.951, 12.908], [-2.967, -8.436, 13.025], [-6.101, -8.726, 13.119], [-7.461, -7.375, 13.201], [-1.027, -2.232, 13.975], [-6.46, -5.267, 14.32], [-3.555, -10.622, 14.303], [-3.397, -0.544, 14.347], [-3.413, -3.951, 14.386], [-7.626, -10.628, 15.109], [-1.51, -3.743, 15.208], [-4.714, -5.293, 15.248], [-1.53, -0.472, 15.255], [-7.393, -7.073, 15.249], [-4.416, -8.931, 15.342], [-4.262, -2.146, 15.356], [-2.391, -8.764, 16.37], [-2.352, -5.579, 16.346], [-5.457, -7.13, 16.385], [-5.46, -0.55, 16.45], [-5.489, -10.469, 16.494], [-5.472, -3.802, 16.52], [-2.435, -2.211, 16.564], [-6.463, -8.829, 17.856], [-6.461, -2.16, 17.889], [-3.4, -7.198, 17.903], [-3.394, -10.492, 17.927], [-3.402, -0.471, 17.943], [-6.353, -5.48, 17.986], [-3.429, -3.743, 18.021], [-7.473, -10.457, 19.113], [-4.408, -8.79, 19.095], [-7.474, -7.137, 19.073], [-4.413, -2.172, 19.15], [-1.38, -0.496, 19.131], [-4.415, -5.497, 19.094], [-1.391, -3.842, 19.113], [-2.367, -2.151, 20.526], [-5.416, -0.504, 20.504], [-5.404, -10.455, 20.5], [-2.369, -5.495, 20.501], [-5.423, -3.814, 20.531], [-2.372, -8.808, 20.488], [-5.405, -7.166, 20.498], [-3.39, -0.506, 21.774], [-3.387, -10.458, 21.77], [-6.428, -8.801, 21.76], [-3.39, -3.831, 21.778], [-6.429, -2.173, 21.775], [-3.388, -7.142, 21.765], [-6.423, -5.492, 21.768], [-1.358, -3.827, 23.087], [-4.396, -2.165, 23.075], [-1.348, -0.501, 23.085], [-7.434, -7.149, 23.065], [-4.403, -5.49, 23.064], [-7.432, -10.464, 23.062], [-4.388, -8.811, 23.07], [-2.351, -2.174, 24.427], [-5.4, -0.511, 24.426], [-5.39, -10.466, 24.419], [-2.354, -5.49, 24.431], [-5.403, -3.828, 24.434], [-2.363, -8.806, 24.421], [-5.397, -7.143, 24.424]]}}], "notes_on_the_results": {"notes": ["in cell 1 one or more of the contact's atoms have at least four O neighbours, as in their oxide, which the mixed layer's thickness can miss; the barrier is that of this reacted interface", "in cell 1 the two interfaces together hold much more O than the semiconductor's formula gives, as the search could add and remove atoms; a real contact with less O to draw on could have another barrier", "at electron barriers under 0.31 eV the Fermi level is inside r²SCAN's own conduction band, whose electrons may hold the barrier up", "in its cell the two crystals have mixed, so the interface isn't abrupt: the barrier there is that of the mixed layer found, and not of the contact's own crystal and face, and the interface energy includes the heat of that reaction, as far as this thin cell and short search let it go", "the search could add or remove atoms at the chemical potentials given, as if from a reservoir, and the interface energy includes what that gained; had the two crystals been their only source, with pure elements left over, the same cells would give 0.86 J/m², or less if those elements reacted in turn", "the valence edge is the highest level on the k-mesh, without spin–orbit coupling, so the gap and the hole barrier may be a little over this method's converged values"]}, "run_times": ["structure search with the learned potential PET-MAD, 3 runs (252 to 258 atoms): 998 to 1,637 s each on 16 vCPUs (AMD EPYC, Intel Xeon).", "r²SCAN relaxation (258 atoms): 590 s on 16 vCPUs (AMD EPYC).", "r²SCAN single point (258 atoms): 1,209 s on 16 vCPUs (AMD EPYC)."]}